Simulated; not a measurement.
{"formula": "K3TaSe2S2", "space_group": "Fmm2", "property": "effective masses", "method": {"name": "r²SCAN+rVV10 without spin–orbit coupling or phonons, as the bare bands' conductivity masses, averaged over each edge's carriers at 300 K", "program": "The DFT code and BoltzTraP2 26.3.1", "known_error": "In our tests against HSE06 with spin–orbit coupling, r²SCAN's mean masses were 8% off for the electrons of 12 semiconductors and 13% off for the holes of nine, which were mostly too light."}, "notes": ["A carrier's mass is the harmonic mean over directions.", "The distance to the next band is the least at one k-point, among the states within 0.1 eV of the edge.", "Spin–orbit coupling on its heavy atoms can change the masses markedly.", "Coordinates of k are in the reciprocal axes of the conventional cell.", "The remaining notes are on the crystal's structure and ground state.", "The gap in r²SCAN+rVV10 is typically 20 to 30% too narrow, by our tests."], "structure": {"cell": {"a": 10.091, "b": 11.909, "c": 8.018}, "sites": [["K", "4a", 0, 0, 0], ["K", "8b", 0.25, 0.25, 0.0916], ["Ta", "4a", 0, 0, 0.5047], ["Se", "8c", 0, 0.1721, 0.3414], ["S", "8d", 0.1798, 0, 0.6721]], "relaxed_in": "r²SCAN+rVV10", "starting_structure": "a calculated one, made by putting other elements into a structure from the Materials Project or the Crystallography Open Database and relaxing it with the learned potential PET-OMat"}, "values": {"electron_mass_mₑ": 1.2, "electron_masses_by_direction_mₑ": {"along b": 0.8, "along a": 1.4, "along c": 2.0}, "electron_density_of_states_mass_mₑ": 1.3, "effective_density_of_conduction_states_at_300_K_per_cm3": 3.6e+19, "conduction_bottom_at": "zone-boundary point k = (0, 0, 1)", "distance_to_the_next_conduction_band_eV": 0.09, "hole_mass_mₑ": 1.3, "hole_masses_by_direction_mₑ": {"along b": 0.84, "along c": 1.3, "along a": 2.8}, "hole_density_of_states_mass_mₑ": 1.3, "effective_density_of_valence_states_at_300_K_per_cm3": 3.8e+19, "valence_top_at": "zone-boundary point k = (0, 0, 1)", "distance_to_the_next_valence_band_eV": 0.04}, "ground_state": {"method": "r²SCAN+rVV10", "program": "dft", "energy_above_hull_meV_per_atom": 8, "magnetic_order": "none"}, "run_times": {"this_property": ["r²SCAN+rVV10 single point with band energies (8 atoms, 36 k-points, bands at 45 k-points): 25 s on 4 vCPUs (Intel Xeon).", "r²SCAN+rVV10 single point with band energies, 4 runs (8 atoms, 36 k-points): from 10 s (bands at 127 k-points) to 18 s (bands at 320 k-points) on 16 vCPUs (Intel Xeon), summing to 62 s.", "BoltzTraP2, band interpolation and Boltzmann transport (8 atoms, 5 bands, 321 irreducible k-points): 4 s on 4 vCPUs (AMD EPYC).", "Together these used 18 vCPU-minutes."]}}